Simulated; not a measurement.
{"formula": "MgHg3Se4", "space_group": "I-42m", "property": "piezoelectric response", "method": {"name": "r²SCAN+rVV10, from the Berry phases and stresses of strained cells, the Born charges and the vibrations at Γ, at 0 K, with the response to a field in r²SCAN", "program": "dft", "known_error": "In our tests of r²SCAN on three crystals like wurtzite, d₃₃ was 2 to 20% from the measured one, and a soft crystal's coefficients, or those whose electrons' and atoms' parts largely cancel, can be much further off."}, "notes": ["The coefficients are the independent ones of one domain, in Voigt's notation, with x along a and y in the plane of a and b. e is for a held strain, and d for a free crystal.", "The values leave out spin–orbit coupling."], "caution": "Some of these results are doubtful; see the notes after them.", "structure": {"cell": {"a": 6.089, "c": 12.171}, "sites": [["Mg", "2a", 0, 0, 0], ["Hg", "2b", 0, 0, 0.5], ["Hg", "4d", 0, 0.5, 0.25], ["Se", "8i", 0.2431, 0.2431, 0.1218]], "relaxed_in": "r²SCAN+rVV10", "starting_structure": "a calculated one from the Alexandria database"}, "values": {"largest_longitudinal_e_C_per_m2": null, "largest_longitudinal_d_pC_per_N": null, "largest_shear_d_pC_per_N": null, "size_of_hydrostatic_d_pC_per_N": null, "largest_longitudinal_g_mV_m_per_N": null, "largest_thickness_coupling_k2_percent": null, "largest_shear_thickness_coupling_k2_percent": null, "largest_clamped_film_e31f_C_per_m2": null, "largest_harvesting_figure_GPa": null, "e_C_per_m2": null, "d_pC_per_N": null}, "ground_state": {"method": "r²SCAN+rVV10", "program": "dft", "energy_above_hull_meV_per_atom": 36, "magnetic_order": "none"}, "notes_on_the_results": {"notes": ["The numbers that follow are only as calculated, and are too unsure to count as results. In r²SCAN+rVV10 the least direct gap is only 0.30 eV, just under our limit of 0.3 eV, below which the response to a field may not be converged.", "Piezoelectric stress coefficients, with x along a and y in the plane of a and b: e₁₄ = 0.37 and e₃₆ = 0.33 C/m². Strain coefficients, for a free crystal, as calculated but too unsure to count: d₁₄ = 18.2 and d₃₆ = 16.1 pC/N.", "Elastic constants, with the atoms free and no field: C₁₁ = 62.1, C₁₂ = 47.9, C₁₃ = 47.7, C₃₃ = 61.9, C₄₄ = 20.3 and C₆₆ = 20.5 GPa.", "The longitudinal e is largest in size along (x, y, z) = (0.58, 0.58, 0.58), at +0.41 C/m². Of that, −0.95 comes from the electrons with the atoms held, and +1.36 from the atoms' shifts.", "A plate's most nearly longitudinal thickness vibration has a coupling k² of up to 1.3%, with the plate's normal along (x, y, z) = (0.58, 0.58, 0.58). Along it, the static permittivity with the cell held is 18.9, and the stiffness against stretching is 80 GPa. A shear thickness vibration's k² is up to 3.8%, with the normal along the lattice's [110]. Its motion is along (x, y, z) = (0.00, 0.00, 1.00), with an e of 0.37 C/m² in size and a stiffness at zero field of 20.3 GPa. The static permittivity along that normal is 19.1.", "In a film that its substrate holds in the plane, the transverse coefficient e₃₁,f, which is the charge on its faces for a stretch in the plane, is up to 0.42 C/m² in size, with the film's normal along (x, y, z) = (0.57, 0.57, 0.59). With that normal, e₃₁,f is −0.42 C/m² for a stretch along (x, y, z) = (−0.42, −0.42, 0.81), against −0.40 for one across that. Of the −0.42, +0.94 comes from the electrons with the atoms held, and −1.36 from the atoms' shifts. The harvesting figure e₃₁,f²/ε is up to 1.0 GPa, with the normal along (x, y, z) = (0.57, 0.57, 0.59), where the film's relative permittivity is 19.1.", "In size, the largest longitudinal d is 10.1 pC/N, along (x, y, z) = (0.58, 0.58, 0.58). The largest voltage coefficient g of a plate with electrodes on its faces, which is d over the free crystal's permittivity, both along its normal, is 58.2 mV m/N, along (x, y, z) = (0.57, 0.57, 0.58). The largest shear coefficient of any cut is 18.2 pC/N in size, with the field along a, and the shear in the plane normal to the field. The crystal isn't polar, so an equal pressure on all sides gives no polarisation.", "The remaining notes are on the crystal's structure and ground state.", "In r²SCAN+rVV10, a gap as narrow as this crystal's is often half the real one, or less."]}, "run_times": {"this_property": ["r²SCAN+rVV10 finite-difference Γ-point phonons with their ground state, 2 runs (8 atoms): 2.0 min (200 k-points) and 4.9 min (800 k-points) on 16 vCPUs (AMD EPYC).", "r²SCAN DFPT permittivity and Born charges with their ground state (8 atoms, 200 k-points, further k-points of its own for the field's response): 55 s on 16 vCPUs (AMD EPYC).", "r²SCAN+rVV10 single point with Berry-phase polarisation (8 atoms, 8×8×8 k-mesh): 2.5 min on 4 vCPUs (AMD EPYC).", "r²SCAN+rVV10 single point with Berry-phase polarisation, 4 runs (8 atoms, 8×8×8 k-mesh): 55 to 95 s each on 16 vCPUs (AMD EPYC), summing to 5.2 min.", "Together these used 3.6 vCPU-hours."]}}